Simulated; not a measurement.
{"material": "amorphous Si₅₃N₂₆H₁₃O₈ at 2.185 g/cm³", "family": "covalent amorphous films", "design": {"base": "Si", "second": "N", "second_percent": 26, "third": "H", "third_percent": 13, "fourth": "O", "fourth_percent": 8, "packing": 85}, "nominal_atomic_percent": {"H": 13.0, "N": 26.0, "O": 8.0, "Si": 53.0}, "method": "One cell of this glass, which learned potentials quenched from the melt and DFT then relaxed. One cell's values scatter about the glass's. Springs hindered gas molecules from forming while it was hot, and O from bonding to C or H. The density is an input. So fast a quench leaves far more dangling bonds than a real film has, and the composition may really crystallise or unmix. VASP then calculated the cells in r²SCAN+rVV10 at one k-point, without spin. A cell counts as relaxed if no force is over 0.15 eV/Å. A learned potential proposes how the ions follow a strain or a field, and directions in which it slides are pinned. That can leave one cell's modulus a fifth too high. The moduli are Voigt's averages, an upper bound. Neighbours are counted within 0.4 Å of the sum of their covalent radii but not across four-membered rings, and their means are over the atoms other than hydrogen. The mean bond length averages each kind of bond's median, and leaves out bonds to hydrogen. The formation energy is from the elements' crystals and molecules, whose runs had their own cutoff and k-meshes, with no correction. The electrons' responses are plain r²SCAN's. The spectrum is of independent electrons on a finer mesh, with the empty bands raised by HSE06's shift. The index is at 633 nm, from ε∞ in a finite field, with that spectrum's dispersion. A defect's absorption can pull a cell's index below √ε∞.", "check_against_measurements": {"summary": "Against measurements on deposited films, at their measured densities, this method's mean error, and its root-mean-square error in a change, were: Young's modulus 15% high and 31% (9 cases, and 4 with no value); index 31% high and 76% (10 cases, and 7 with no value); dielectric constant κ 4% low and 23% (13 cases, and 1 with no value). Over amorphous materials of all sorts, they were 1% high and 2% for 50 bond lengths, and 1% high and 13% for 53 coordination numbers. The index did no better than predicting no change. No formation energy or thermal conductivity was compared.", "properties": {"Young's modulus": {"bar": "missed, with an error in a change of 31%, against a bar of 22% and 143% for predicting no change", "least_change_taken_as_resolved": "37%"}, "dielectric constant κ": {"bar": "missed, with an error in a change of 23%, against a bar of 15% and 40% for predicting no change", "least_change_taken_as_resolved": "27%"}, "mean bond length": {"bar": "missed, with an error in a change of 2.7% among films, against a bar of 2% and 22% for predicting no change", "least_change_taken_as_resolved": "4%"}, "mean coordination number": {"bar": "missed, with an error in a change of 13% (15% among films), against a bar of 10% and 69% for predicting no change", "least_change_taken_as_resolved": "17%"}}, "failed": {"refractive index": "an error in a change of 76%, against a bar of 3.5% and 18% for predicting no change"}}, "atoms_in_the_cell": {"H": 14, "N": 28, "O": 8, "Si": 56}, "density_g_per_cm3": 2.185, "youngs_modulus_gpa": 100.952, "mean_coordination": 3.478, "mean_bond_length_angstrom": 1.975, "formation_energy_ev_per_atom": -0.647, "pressure_gpa": -1.472, "bulk_modulus_gpa": 62.525, "shear_modulus_gpa": 41.007, "failures": [], "structure_from_the_learned_potential": {"cubic_cell_side_angstrom": 11.699, "positions_angstrom": {"H": [[1.845, 0.277, 5.814], [5.791, 7.367, 3.122], [4.706, 9.417, 10.377], [2.919, 9.494, 6.799], [7.108, 7.702, 8.403], [7.019, 1.344, 11.105], [7.723, 9.046, 5.148], [4.453, 9.332, 6.148], [2.685, 1.833, 8.106], [0.412, 1.27, 9.053], [4.144, 1.191, 4.203], [10.784, 0.447, 0.892], [0.912, 10.193, 4.598], [9.047, 8.328, 11.393]], "N": [[1.531, 8.607, 2.559], [8.029, 9.905, 4.676], [6.577, 10.664, 0.156], [0.1, 7.845, 10.646], [11.059, 9.522, 1.117], [11.15, 6.696, 1.501], [10.011, 11.178, 3.165], [6.468, 8.037, 0.056], [1.713, 0.832, 11.248], [4.28, 9.31, 1.301], [8.114, 0.393, 1.553], [9.635, 2.551, 2.934], [11.447, 10.829, 10.361], [5.495, 11.159, 5.559], [7.749, 0.865, 4.26], [10.338, 8.327, 3.559], [8.297, 6.265, 1.08], [8.188, 3.507, 5.176], [3.759, 0.252, 1.331], [9.456, 5.406, 3.428], [2.782, 0.083, 6.156], [3.674, 8.861, 6.59], [5.995, 10.851, 2.913], [3.376, 10.488, 3.709], [8.158, 9.203, 2.014], [10.992, 4.061, 5.217], [1.132, 11.391, 2.241], [1.92, 9.845, 0.041]], "O": [[4.862, 6.544, 6.131], [9.663, 11.671, 8.751], [7.764, 1.72, 9.077], [4.659, 0.309, 8.021], [6.388, 1.787, 6.452], [7.22, 11.338, 7.681], [8.94, 1.398, 6.679], [2.15, 11.217, 8.801]], "Si": [[3.377, 7.235, 6.283], [4.128, 1.987, 1.188], [0.241, 9.466, 11.305], [2.954, 3.225, 2.971], [5.905, 0.3, 6.997], [7.205, 10.61, 1.737], [9.973, 6.812, 4.409], [7.429, 4.794, 6.115], [3.05, 0.455, 7.802], [5.291, 5.18, 5.261], [8.429, 0.685, 8.036], [11.155, 11.104, 1.866], [7.633, 6.499, 9.121], [4.406, 10.676, 2.33], [2.664, 8.652, 1.09], [6.809, 4.502, 8.387], [2.654, 6.483, 0.397], [0.101, 4.624, 10.296], [3.81, 6.145, 10.086], [1.026, 0.177, 9.821], [6.038, 3.26, 11.649], [1.888, 4.166, 7.403], [8.482, 6.906, 6.151], [2.159, 11.441, 0.785], [9.583, 3.84, 4.2], [10.377, 3.311, 1.449], [4.807, 3.986, 9.689], [7.815, 0.192, 11.551], [11.275, 4.526, 6.934], [0.069, 6.849, 9.183], [8.064, 7.986, 0.741], [3.17, 4.036, 5.265], [0.132, 5.669, 5.053], [0.369, 6.437, 0.045], [8.935, 0.924, 2.978], [1.714, 10.156, 3.368], [9.764, 5.606, 1.748], [5.441, 9.387, 11.647], [3.292, 5.498, 2.404], [2.249, 6.416, 8.186], [6.085, 6.575, 10.906], [3.932, 11.599, 4.896], [11.488, 8.239, 2.228], [6.8, 11.09, 4.416], [9.823, 6.285, 7.966], [10.0, 0.157, 10.359], [5.514, 5.901, 2.986], [2.264, 2.452, 11.545], [2.394, 3.863, 9.699], [6.742, 5.32, 1.066], [1.043, 3.357, 1.614], [7.88, 3.125, 9.949], [7.805, 1.915, 5.603], [9.175, 9.62, 3.397], [10.134, 2.758, 10.833], [2.31, 6.103, 4.457]]}}, "structure_relaxed_by_dft": {"cubic_cell_side_angstrom": 11.699, "positions_angstrom": {"H": [[1.862, 0.161, 5.906], [5.548, 7.402, 3.084], [4.709, 9.516, 10.346], [2.902, 9.506, 6.732], [7.116, 7.769, 8.533], [7.121, 1.382, 11.047], [7.747, 9.037, 5.146], [4.458, 9.28, 6.132], [2.828, 1.789, 8.201], [0.446, 1.255, 9.037], [4.193, 1.189, 4.247], [10.83, 0.482, 0.902], [0.931, 10.174, 4.631], [9.097, 8.349, 11.388]], "N": [[1.544, 8.596, 2.558], [8.045, 9.899, 4.667], [6.568, 10.742, 0.159], [0.09, 7.846, 10.637], [11.071, 9.521, 1.125], [11.153, 6.693, 1.484], [10.02, 11.189, 3.158], [6.51, 8.133, 0.024], [1.717, 0.783, 11.263], [4.284, 9.32, 1.287], [8.128, 0.424, 1.55], [9.632, 2.582, 2.923], [11.446, 10.824, 10.365], [5.52, 11.117, 5.571], [7.756, 0.868, 4.253], [10.334, 8.314, 3.552], [8.27, 6.318, 1.103], [8.148, 3.529, 5.157], [3.774, 0.239, 1.328], [9.46, 5.433, 3.428], [2.829, 0.054, 6.204], [3.632, 8.842, 6.523], [6.009, 10.853, 2.922], [3.392, 10.491, 3.718], [8.179, 9.247, 1.999], [10.943, 4.097, 5.241], [1.157, 11.37, 2.255], [1.917, 9.814, 0.042]], "O": [[4.825, 6.53, 6.143], [9.697, 0.003, 8.74], [7.755, 1.745, 9.012], [4.733, 0.209, 8.059], [6.392, 1.75, 6.454], [7.294, 11.311, 7.657], [8.964, 1.428, 6.65], [2.183, 11.179, 8.83]], "Si": [[3.324, 7.207, 6.267], [4.143, 1.979, 1.202], [0.238, 9.456, 11.304], [2.906, 3.176, 2.974], [5.952, 0.246, 7.004], [7.209, 10.643, 1.737], [9.934, 6.823, 4.461], [7.383, 4.821, 6.095], [3.126, 0.397, 7.852], [5.253, 5.189, 5.233], [8.465, 0.702, 8.004], [11.172, 11.11, 1.869], [7.633, 6.505, 9.147], [4.425, 10.672, 2.336], [2.676, 8.63, 1.089], [6.759, 4.535, 8.371], [2.667, 6.469, 0.35], [0.175, 4.567, 10.341], [3.919, 6.247, 10.075], [1.043, 0.153, 9.822], [6.046, 3.33, 11.639], [1.809, 4.171, 7.348], [8.393, 6.98, 6.17], [2.175, 11.402, 0.793], [9.559, 3.872, 4.203], [10.341, 3.349, 1.443], [4.73, 4.05, 9.724], [7.848, 0.217, 11.552], [11.156, 4.403, 6.99], [0.064, 6.858, 9.165], [8.089, 8.046, 0.725], [3.164, 3.993, 5.267], [0.085, 5.702, 5.185], [0.375, 6.448, 0.031], [8.949, 0.94, 2.974], [1.732, 10.14, 3.392], [9.736, 5.635, 1.752], [5.449, 9.448, 11.619], [3.165, 5.476, 2.378], [2.25, 6.402, 8.223], [6.111, 6.657, 10.923], [3.958, 11.587, 4.919], [11.494, 8.233, 2.238], [6.82, 11.082, 4.424], [9.798, 6.277, 7.915], [10.011, 0.161, 10.352], [5.41, 5.911, 2.955], [2.282, 2.4, 11.513], [2.359, 3.603, 9.554], [6.709, 5.367, 1.077], [1.022, 3.317, 1.563], [7.854, 3.124, 9.937], [7.8, 1.929, 5.588], [9.195, 9.625, 3.396], [10.126, 2.755, 10.832], [2.248, 6.041, 4.474]]}}, "run_times": ["melt and quenches on learned NEPs in LAMMPS, and an anneal on PET-MAD-S 1.6, 6 runs (106 to 112 atoms): 5,525 to 6,458 s each on 4 vCPUs (AMD EPYC).", "r²SCAN+rVV10 relaxation in VASP, 6 runs (106 to 112 atoms): 562 to 1,104 s each on 16 vCPUs (AMD EPYC, Intel Xeon).", "r²SCAN response to a field in VASP, 4 runs (107 to 112 atoms): 725 to 2,804 s each on 16 vCPUs (AMD EPYC, Intel Xeon).", "r²SCAN response to a field in VASP (again, by damped steps, as the Born charges had missed their sum rule), 3 runs (107 to 109 atoms): 2,035 to 4,123 s each on 16 vCPUs (AMD EPYC, Intel Xeon).", "r²SCAN+rVV10 force constants in VASP, 4 runs (107 to 112 atoms): 887 to 996 s each on 16 vCPUs (AMD EPYC).", "r²SCAN+rVV10 elastic constants in VASP, 6 runs (106 to 112 atoms): 732 to 2,238 s each on 16 vCPUs (AMD EPYC, Intel Xeon).", "HSE06 levels in VASP, 4 runs (107 to 112 atoms): 95 to 158 s each on 16 vCPUs (AMD EPYC, Intel Xeon).", "r²SCAN optical spectrum in VASP, 4 runs (107 to 112 atoms): 383 to 828 s each on 16 vCPUs (AMD EPYC, Intel Xeon)."]}